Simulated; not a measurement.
{"formula": "CsNa2Be6(BO3)5", "space_group": "C2", "property": "elastic stiffness", "method": {"name": "r²SCAN, from the stresses under strains of about 1% with the atoms relaxed, at 0 K", "program": "dft", "known_error": "In our tests of r²SCAN on semiconductors and insulators without moments, the bulk modulus was typically 6% from the measured one (167 crystals), and the shear modulus 4%, mostly too high (57)."}, "notes": ["The constants are the independent ones, in Voigt's notation, with x along a and y in the plane of a and b.", "The first three moduli are a polycrystal's, as Hill's means of Reuss's and Voigt's bounds, and they give the sound speeds and the Debye temperature. The hydrostatic bulk modulus is a single crystal's, in the limit of zero pressure. The minimum conductivity is Cahill's estimate of what vibrations alone would carry in the same solid fully disordered, at high temperature, and isn't the crystal's.", "An elastically stable crystal can still have unstable vibrations.", "The remaining notes are on the crystal's structure and ground state.", "The gap in r²SCAN is typically 20 to 30% too narrow, by our tests."], "caution": "Some of these results are doubtful; see the notes after them.", "structure": {"cell": {"a": 13.872, "b": 4.418, "c": 10.848, "beta": 103.19}, "sites": [["Cs", "2a", 0, 0.0036, 0], ["Na", "4c", 0.1859, 0.4817, 0.5412], ["Be", "4c", 0.0125, 0.4754, 0.6346], ["Be", "4c", 0.1423, 0.975, 0.7017], ["Be", "4c", 0.2426, 0.4783, 0.0777], ["B", "2b", 0, 0.9692, 0.5], ["B", "4c", 0.1619, 0.4763, 0.8357], ["B", "4c", 0.1661, 0.4908, 0.2758], ["O", "2b", 0, 0.2784, 0.5], ["O", "4c", 0.0538, 0.8116, 0.6011], ["O", "4c", 0.0886, 0.4959, 0.3325], ["O", "4c", 0.1096, 0.3217, 0.7313], ["O", "4c", 0.1553, 0.4941, 0.1478], ["O", "4c", 0.1636, 0.7857, 0.8346], ["O", "4c", 0.2116, 0.3196, 0.9394], ["O", "4c", 0.2386, 0.9826, 0.6422]], "relaxed_in": "r²SCAN", "starting_structure": "a measured one from the Crystallography Open Database"}, "values": {"bulk_modulus_GPa": 109, "shear_modulus_GPa": 41.8, "young_modulus_GPa": 111, "poisson_ratio": 0.33, "elastically_stable": true, "elastic_constants_GPa": {"C11": 196, "C12": 44.0, "C13": 73.3, "C22": 214, "C23": 62.5, "C33": 219, "C44": 68.2, "C55": 60.7, "C66": 18.3, "C15": -12.3, "C25": 8.9, "C35": 38.4, "C46": 26.3}, "density_g_per_cm3": 2.7, "hydrostatic_bulk_modulus_GPa": 107, "bulk_modulus_bounds_GPa": [107, 110], "shear_modulus_bounds_GPa": [24.2, 59.3], "universal_anisotropy_index": 7.3, "bulk_over_shear_modulus": 2.6, "young_moduli_along_x_y_z_GPa": [157, 193, 153], "linear_compressibilities_along_x_y_z_per_TPa": [3.21, 3.25, 2.86], "longitudinal_sound_speed_km_per_s": 7.79, "transverse_sound_speed_km_per_s": 3.93, "mean_sound_speed_km_per_s": 4.41, "debye_temperature_K": 587, "minimum_lattice_thermal_conductivity_W_per_m_K": 1.7}, "ground_state": {"method": "r²SCAN", "program": "dft", "energy_above_hull_meV_per_atom": 7, "magnetic_order": "none"}, "notes_on_the_results": {"notes": ["The crystal is so anisotropic that its polycrystal's shear modulus, and what follows from that, is only a rough guide."]}, "run_times": {"this_property": ["r²SCAN relaxation in a fixed cell for the elastic constants, 9 runs (29 atoms, 81 k-points): from 18 s (3 steps) to 60 s (6 steps) on 16 vCPUs (AMD EPYC), summing to 5.4 min."]}}